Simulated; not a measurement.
{"step": "CH3N(CH2)CH3* → CH3N(CH2)CH2* + H*", "face": "Ni(111)", "about": "Part of a network of reactions for the thermal atomic layer deposition of Ni on itself. The slab was cut from the crystal at rev-vdW-DF2's lattice (a = 3.497 Å), and is 6.1 Å thick, with its lowest 50% of atoms held. It's a magnet in rev-vdW-DF2, with up to 0.7 μB on an atom, and the learned potentials that proposed its structures take no spin. In rev-vdW-DF2's tests of this slab with Cl, CO and an adatom, a finer k-mesh than the energies' moved an energy of adsorption by up to 0.01 eV (0.8%), a wider cell (where the site was the same) by 0.007 eV (0.4%), and more held layers by 0.01 eV (0.6%), where the percentages are of those energies' mean size. r²SCAN+rVV10 makes the clean slab a stronger magnet than rev-vdW-DF2 does (0.81 μB an atom against 0.65), and can stand apart on it: counted from CH₄ and H₂, it puts a C atom 0.48 eV higher, against at most 0.13 on the pure metals without spin.", "method": "Plane-wave PAW DFT in our DFT code. rev-vdW-DF2 made the structures and vibrations, from starts that learned potentials proposed, and r²SCAN+rVV10, optB88-vdW and RPBE are single points on those structures. optB88-vdW is close kin to rev-vdW-DF2, so their agreement shows little, and RPBE has no dispersion, so it binds large fragments too weakly. A star marks what is adsorbed. Each fragment is alone in its cell on a clean face, where a film that grows is crowded and rough. Energies are electronic, with no zero-point energy unless they say so. The slab is Ni64, with its lowest 32 atoms held, in a cell of 0.85 nm² by 22.5 Å, with a dipole correction. Its k-mesh is 2×2 shifted for structures and 3×3 shifted for energies, which are extrapolated from a Gaussian smearing of 0.2 eV. Each energy had a search for lower electronic states. rev-vdW-DF2's also tested for a magnet, and the other methods have spin only where it found one. Wavenumbers are with the slab held still, so by the reduced mass the stretch of a bond to one of its atoms is too low, by up to about half where that atom is much the lighter. Reactants and products are each at their lowest found, and apart, from runs that aren't among those timed here. Atoms count as bonded within 1.22 times the sum of their covalent radii plus 0.1 Å, and hollows of different stacking aren't told apart.", "search": "The learned potential PET-MAD began 18 scans and 40 guesses with the bonds half made, and refined the lowest, which it also tried at 24 other places. Another learned potential climbed from 32 copies of the lowest tops. DFT tried 2 of the lowest paths, and a lower one may exist. Moves between sites and conformers are taken to be faster than the step. One calculator jumped between all these structures, which is the likely cause of any warning on its trajectory's energy.", "known_errors": ["Against 15 barriers of small molecules on Ru, Rh, Ir and NiAl, derived from measurements (three are those of functionals that match molecular beams, one of them RPBE), the mean absolute error was 0.41 eV (46% of the mean size) in rev-vdW-DF2, 0.50 (55%) in r²SCAN+rVV10, 0.35 (39%) in optB88-vdW and 0.16 (18%) in RPBE. On average rev-vdW-DF2 put the 7 from the gas 0.56 eV (77%) too low, the 5 splittings on the surface 0.29 eV (31%) too low and the 3 recombinations 0.28 eV (22%) too high. In rev-vdW-DF2, 29 differences between them of over 0.2 eV (0.87 on average) were 58% off, and 86% had the right sign. So rev-vdW-DF2 missed our pass mark (0.2 eV and 25%, with differences under 50% off and 85% right in sign). RPBE met it. Trends between faces are barely tested. No measured case had a halogen, a precursor or a large ligand, or was on Mo or a silicide.", "A random 162 steps were searched again on PET-MAD alone, about three times as hard and from another seed. In rev-vdW-DF2 its top was over 0.1 eV lower (about 14% of a typical barrier) in 24, and that much higher in 11. Only 10 of the lower ones were converged saddles that lead to the products, and those were at most 0.5 eV lower.", "As a test of the program alone, VASP made r²SCAN+rVV10 single points on the same structures for 1099 steps of smaller fragments without spin. Its barriers differed from our DFT code's by a mean 0.004 eV (0.6% of their mean size), and by at most 0.03."], "outcome": "The top is a saddle that was converged on DFT's forces, with a negative curvature along its mode. DFT relaxations from its two sides gave the structures before and after it. Those could stop at 0.05 eV/Å, so either may be a shelf and no true minimum.", "top_above_the_reactants_eV": {"rev-vdW-DF2": 0.81, "r²SCAN+rVV10": 0.78, "optB88-vdW": 0.9, "RPBE": 0.97, "range": "0.19 eV, 22% of their mean size (0.12 eV without RPBE)"}, "reaction_energy_eV": {"rev-vdW-DF2": -0.02, "r²SCAN+rVV10": 0.03, "optB88-vdW": 0.05, "RPBE": 0.18, "range": "0.20 eV, of values near zero (0.07 eV without RPBE)", "signs": "too near zero to tell"}, "rates": {"about": "By transition-state theory, at kT/h over the highest in free energy of the top and the two sides, with no tunnelling, diffusion or count of equivalent paths. Where two fragments meet, a constant is per site, and is to be multiplied by both coverages. The adsorbate's atoms vibrate harmonically on a rigid slab, with imaginary modes and those under 50 cm⁻¹ raised to that, which understates the entropy of what is loosely bound.", "°C": [200, 300, 400], "forward": {"rev-vdW-DF2_zero_point_change_to_the_top_eV": -0.15, "rev-vdW-DF2_prefactor_over_the_top_at_300_°C_per_s": "2.2e+12", "log10_rate_constant_per_s": {"rev-vdW-DF2": [5.4, 6.6, 7.5], "r²SCAN+rVV10": [5.6, 6.8, 7.7], "optB88-vdW": [4.4, 5.8, 6.8], "RPBE": [3.6, 5.1, 6.2], "range": [2.0, 1.7, 1.5], "range_without_RPBE": [1.2, 1.0, 0.9]}}, "backward": {"rev-vdW-DF2_zero_point_change_to_the_top_eV": -0.02, "rev-vdW-DF2_prefactor_over_the_top_at_300_°C_per_s": "6.5e+12", "log10_rate_constant_per_s": {"rev-vdW-DF2": [4.1, 5.7, 6.8], "r²SCAN+rVV10": [4.9, 6.3, 7.3], "optB88-vdW": [3.9, 5.5, 6.6], "RPBE": [4.5, 6.0, 7.0], "range": [1.0, 0.8, 0.7], "range_without_RPBE": [1.0, 0.8, 0.7]}}}, "in_rev-vdW-DF2": {"apart": {"CH3N(CH2)CH3*": "C to 2 Ni; N to 1 Ni", "CH3N(CH2)CH2*": "C to 2 Ni; N to 1 Ni; C to 1 Ni", "H*": "H to 3 Ni"}, "along_the_path": {"before": {"eV_against_the_top_on_the_structures_mesh": -0.8, "parting_C9–H12_Å": 1.1, "bonded": "C to 2 Ni; N to 1 Ni"}, "top": {"eV_against_the_top_on_the_structures_mesh": 0.0, "parting_C9–H12_Å": 1.5, "bonded": "C to 2 Ni; N to 1 Ni; C to 1 Ni; H to 1 Ni"}, "after": {"eV_against_the_top_on_the_structures_mesh": -0.57, "parting_C9–H12_Å": 2.4, "bonded": "C to 2 Ni; N to 1 Ni; C to 1 Ni; H to 3 Ni"}}, "at_the_top": {"bonds_to_the_slab_Å": {"C1–Ni(s)": [2.04, 2.17], "N4–Ni(s)": [1.98], "C9–Ni(s)": [2.09], "H12–Ni(s)": [1.55]}, "own_bonds_Å": {"C1–N4": 1.47, "N4–C5": 1.48, "N4–C9": 1.47}, "bader_charge_e": -0.29, "bader_charges_e": {"C1": 0.02, "N4": -0.95, "C5": 0.3, "C9": 0.15}, "work_function_eV": {"clean": 5.33, "with_it": 4.01}, "d_band_centre_of_the_bonded_atoms_when_clean_eV": -1.46, "moment_of_the_cell_μB": {"clean": 41.45, "with_it": 40.31}, "largest_move_of_a_slab_atom_Å": 0.12, "wavenumbers_cm-1": "992i 118 130 156 199 263 319 335 426 445 469 493 575 770 793 950 1014 1060 1065 1100 1150 1203 1220 1346 1384 1409 1428 1433 1699 2769 2874 2885 2906 2993 2998 3028", "structure_Å": "C1 0.00 0.00 1.73; H2 0.64 0.66 2.36; H3 -1.06 0.21 2.03; N4 0.28 -1.43 1.95; C5 -0.52 -2.06 3.03; H6 -0.33 -3.14 3.02; H7 -0.24 -1.64 4.01; H8 -1.58 -1.89 2.83; C9 1.72 -1.67 2.11; H10 2.14 -1.06 2.93; H11 1.92 -2.73 2.32; H12 2.44 -0.71 1.19; Ni(s) -1.36 0.35 0.07; Ni(s) 1.07 0.42 0.05; Ni(s) -0.14 -1.86 0.07; Ni(s) 2.35 -1.83 0.12"}}, "run_times": ["a search for a fragment's poses with the learned potential PET-MAD (76 atoms): 637 s on 16 vCPUs (Intel Xeon).", "a search for a step's saddles with the learned potential PET-MAD (76 atoms): 1,046 s on 16 vCPUs (Intel Xeon).", "rev-vdW-DF2 search for a saddle and its ends in our DFT code, with the learned potential PET-MAD choosing the steps (76 atoms): 2,241 s on 16 vCPUs (Intel Xeon).", "rev-vdW-DF2 relaxation of a slab in our DFT code (64 atoms): 78 s on 16 vCPUs (AMD EPYC).", "rev-vdW-DF2 single point on a slab in our DFT code, with a search for lower electronic states, 3 runs (64 to 76 atoms): 145 to 411 s each on 16 vCPUs (AMD EPYC, Intel Xeon).", "r²SCAN+rVV10 single point on a slab in our DFT code, with a search for lower electronic states, 2 runs (64 to 76 atoms): 480 to 550 s each on 16 vCPUs (AMD EPYC, Intel Xeon).", "optB88-vdW single point on a slab in our DFT code, with a search for lower electronic states, 2 runs (64 to 76 atoms): 158 to 199 s each on 16 vCPUs (AMD EPYC).", "RPBE single point on a slab in our DFT code, with a search for lower electronic states, 2 runs (64 to 76 atoms): 173 to 316 s each on 16 vCPUs (AMD EPYC, Intel Xeon).", "searches for saddles and their ends with a learned potential, and not DFT (76 atoms): 24 s on one shared H100.", "rev-vdW-DF2 force constants of an adsorbate by finite differences in our DFT code, 2 runs (76 atoms): 694 to 2,729 s each on 16 vCPUs (AMD EPYC, Intel Xeon)."]}